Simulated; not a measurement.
{"material": "amorphous Al₀.₈Si₀.₂O₀.₉₇N₀.₄₂ on Si", "family": "amorphous insulators on silicon, germanium and other cubic channels", "design": {"channel": "Si", "host": "Al", "guest": "Si", "share": 0.2, "nitrogen": 0.3}, "what": "one periodic stack of amorphous Al₀.₈Si₀.₂O₀.₉₇N₀.₄₂ and Si(001), with two interfaces", "formula": "Al48N30O67Si100", "method": "A stack is periodic, with two abrupt interfaces on Si(001), and has no native oxide, interlayer, hydrogen or fixed charge. The insulator has just enough extra anions to take the electrons of the faces' cut bonds. The insulator was melted and quenched between the faces by the learned potential PET-MAD, with every mass set to 25 u, under restraints that keep the channel whole, its back bonds free of anions, the anions apart and the film unpolarised. Then r²SCAN relaxed it for up to about eight steps at one k-point, with the channel's inner planes held, and lined up the two sides by the potentials at their atoms. The insulator's edges are medians over 6 cells of the glass alone, which PET-MAD quenched and r²SCAN relaxed. They are from PBE0 with 1/ε∞ of exact exchange, in one snapshot of PET-MAD's zero-point and 300 K vibrations. The channel's edges are HSE06's at r²SCAN's lattice, with the valence edge raised as spin–orbit coupling raises r²SCAN's. The code is our DFT code, but for the channel's lattice and spin–orbit shift and the glass's ε∞, which are VASP's.", "check_against_measurements": {"summary": "This method failed its check, against internal photoemission from one group on 12 channels and photoemission from seven groups on silicon. Between channels, a change in the insulator's conduction edge over the channel's valence edge was 0.68 eV off (root mean square), where 0.5 was allowed and predicting no change gives 0.70. A change of insulator was 0.69 eV off for electrons, against 0.64, and 0.87 for holes, against 0.92. Without silica, both were about twice as far off as predicting no change. Against internal photoemission, the conduction edges of insulators other than silica lay 0.5 eV too low on silicon, on average, and 0.5 eV too high on germanium. Barriers for holes were 0.7 eV too high on average, and Al₂O₃'s and HfO₂'s on silicon 0.9 to 2.3 eV too high. Nine of the alloy channels weren't compared, SiGe among them. The channel's gap, which the barrier for electrons subtracts, is unchecked, as are the density, the permittivity and the bonds.", "properties": {}}, "caveats": ["The potential feels no long-range field, and it sets where the ions near the interface end up, and so the interface's dipole. Melting eight pairs again in r²SCAN moved their mean barriers by up to 0.7 eV, and the standard errors leave that out.", "A stack has a gap if r²SCAN gives it over 0.3 eV at its one k-point. The others are averaged in, and the mean is unsound if they are the majority.", "By our own rule, a cell is partly crystallised if its cations' strongest Bragg peak is over half a perfect crystal's. Glassy ones have 0.15 to 0.4 of it, and some lie between.", "The hybrid's gaps of these glasses can miss those of real films by about 2 eV either way. Silica's is 9.9 eV against a measured 8.9 (Afanas'ev and Stesmans, 2000)."], "why_null": "On silicon, melts by this potential put the conduction edges of Al₂O₃, AlN and ZrO₂ 0.9 to 1.7 eV below those from internal photoemission, so such melts' barriers are left null where the cations are mostly Al or mostly Zr.", "against_photoemission": "This very pair wasn't compared. In the check's Al₂O₃ on Si, the insulator's conduction edge over the channel's valence edge is 1.37 eV below the median of 4 series of measurements (whose values span 0.6 eV), and the barrier for holes is 1.87 eV above the median of 6 series of measurements (whose values span 1.0 eV). Nitrogen moves the valence edge, and this design may miss by another amount.", "this_stack": {"electron_barrier_ev": null, "hole_barrier_ev": null, "r2scan_gap_at_one_k_point_ev": 1.024}, "mean_of_all_stacks": {"electron_barrier_ev": null, "hole_barrier_ev": null, "percent_with_a_gap": 70.0}, "partly_crystallised": false, "strongest_bragg_peak_of_the_cations": 0.218, "mean_atom_of_the_channel_faces": {"bonds_to_insulator_anions": 2.0, "bonds_to_insulator_cations": 0.188, "bonds_along_the_face": 0.0, "share_with_under_four_bonds": 0.0}, "largest_force_left_ev_angstrom": 0.088, "quench_ps": 13.8, "structure_from_learned_potential": {"lattice_angstrom": [[10.88, 0.0, 0.0], [0.0, 10.88, 0.0], [0.0, 0.0, 31.888]], "sites_fractional": [["Si", 0.977, 0.9653, 0.433], ["Si", 0.2766, 0.268, 0.4312], ["Si", 0.0355, 0.5284, 0.4365], ["Si", 0.2456, 0.7339, 0.4318], ["Si", 0.5277, 0.0336, 0.4324], ["Si", 0.7387, 0.2305, 0.4234], ["Si", 0.4823, 0.4713, 0.4242], ["Si", 0.7699, 0.7544, 0.4273], ["Si", 0.1276, 0.3753, 0.3904], ["Si", 0.3798, 0.1262, 0.3864], ["Si", 0.1278, 0.872, 0.3886], ["Si", 0.3724, 0.6198, 0.3847], ["Si", 0.6251, 0.3682, 0.3812], ["Si", 0.8783, 0.1104, 0.3855], ["Si", 0.6262, 0.8765, 0.3882], ["Si", 0.8873, 0.6181, 0.3861], ["Si", 0.0008, 0.2491, 0.345], ["Si", 0.2506, 0.9992, 0.3442], ["Si", 0.003, 0.7514, 0.3427], ["Si", 0.2455, 0.4974, 0.3424], ["Si", 0.4978, 0.2467, 0.34], ["Si", 0.7481, 0.9965, 0.3417], ["Si", 0.5, 0.7506, 0.3439], ["Si", 0.7534, 0.5002, 0.3422], ["Si", 0.125, 0.125, 0.2985], ["Si", 0.375, 0.375, 0.2985], ["Si", 0.125, 0.625, 0.2985], ["Si", 0.375, 0.875, 0.2985], ["Si", 0.625, 0.125, 0.2985], ["Si", 0.875, 0.375, 0.2985], ["Si", 0.625, 0.625, 0.2985], ["Si", 0.875, 0.875, 0.2985], ["Si", 0.0, 0.0, 0.2559], ["Si", 0.25, 0.25, 0.2559], ["Si", 0.0, 0.5, 0.2559], ["Si", 0.25, 0.75, 0.2559], ["Si", 0.5, 0.0, 0.2559], ["Si", 0.75, 0.25, 0.2559], ["Si", 0.5, 0.5, 0.2559], ["Si", 0.75, 0.75, 0.2559], ["Si", 0.125, 0.375, 0.2132], ["Si", 0.375, 0.125, 0.2132], ["Si", 0.125, 0.875, 0.2132], ["Si", 0.375, 0.625, 0.2132], ["Si", 0.625, 0.375, 0.2132], ["Si", 0.875, 0.125, 0.2132], ["Si", 0.625, 0.875, 0.2132], ["Si", 0.875, 0.625, 0.2132], ["Si", 0.0, 0.25, 0.1706], ["Si", 0.25, 0.0, 0.1706], ["Si", 0.0, 0.75, 0.1706], ["Si", 0.25, 0.5, 0.1706], ["Si", 0.5, 0.25, 0.1706], ["Si", 0.75, 0.0, 0.1706], ["Si", 0.5, 0.75, 0.1706], ["Si", 0.75, 0.5, 0.1706], ["Si", 0.125, 0.125, 0.1279], ["Si", 0.375, 0.375, 0.1279], ["Si", 0.125, 0.625, 0.1279], ["Si", 0.375, 0.875, 0.1279], ["Si", 0.625, 0.125, 0.1279], ["Si", 0.875, 0.375, 0.1279], ["Si", 0.625, 0.625, 0.1279], ["Si", 0.875, 0.875, 0.1279], ["Si", 0.0009, 0.0032, 0.0857], ["Si", 0.25, 0.2539, 0.0849], ["Si", 0.9976, 0.5, 0.0884], ["Si", 0.2566, 0.7446, 0.0863], ["Si", 0.5038, 0.0015, 0.0843], ["Si", 0.7621, 0.2378, 0.0843], ["Si", 0.5009, 0.4991, 0.0834], ["Si", 0.7467, 0.7501, 0.0857], ["Si", 0.1246, 0.3878, 0.0451], ["Si", 0.377, 0.1311, 0.0429], ["Si", 0.1284, 0.8741, 0.0484], ["Si", 0.38, 0.6306, 0.0386], ["Si", 0.6348, 0.3666, 0.0464], ["Si", 0.8942, 0.1193, 0.035], ["Si", 0.6362, 0.8794, 0.0406], ["Si", 0.8703, 0.6178, 0.0467], ["Si", 0.0005, 0.2867, 0.996], ["Si", 0.2638, 0.9845, 0.006], ["Si", 0.0041, 0.7415, 0.0101], ["Si", 0.2111, 0.5428, 0.0024], ["Si", 0.5305, 0.2293, 0.0026], ["Si", 0.7964, 0.9569, 0.9944], ["Si", 0.4816, 0.7883, 0.9989], ["Si", 0.7712, 0.4735, 0.0025], ["O", 0.2551, 0.3534, 0.7882], ["Al", 0.6546, 0.0868, 0.9338], ["Al", 0.7777, 0.1509, 0.7034], ["O", 0.1428, 0.6887, 0.5403], ["Si", 0.1153, 0.6644, 0.9264], ["O", 0.1042, 0.9879, 0.7039], ["O", 0.6364, 0.1352, 0.4427], ["Al", 0.0809, 0.3598, 0.7879], ["O", 0.4577, 0.8764, 0.5453], ["Al", 0.7299, 0.8951, 0.6489], ["O", 0.8957, 0.8248, 0.9832], ["O", 0.8817, 0.3761, 0.9897], ["O", 0.7745, 0.6293, 0.613], ["Al", 0.616, 0.3776, 0.9324], ["Al", 0.4055, 0.441, 0.8741], ["N", 0.6578, 0.8351, 0.7006], ["Al", 0.1552, 0.7637, 0.5896], ["O", 0.0096, 0.8018, 0.7932], ["O", 0.7188, 0.9605, 0.5218], ["Al", 0.024, 0.3456, 0.7044], ["O", 0.7905, 0.4568, 0.7585], ["O", 0.3338, 0.1015, 0.8299], ["Al", 0.0158, 0.9781, 0.6539], ["Al", 0.5701, 0.0003, 0.5297], ["N", 0.0785, 0.2771, 0.9472], ["Al", 0.488, 0.1047, 0.8532], ["N", 0.0149, 0.7738, 0.9078], ["Si", 0.2137, 0.8717, 0.7128], ["Al", 0.6388, 0.5683, 0.6387], ["O", 0.522, 0.0578, 0.7155], ["Al", 0.2733, 0.2647, 0.8365], ["O", 0.7332, 0.0617, 0.6574], ["O", 0.6592, 0.5961, 0.8256], ["Si", 0.7644, 0.7302, 0.5755], ["N", 0.6974, 0.5081, 0.9581], ["N", 0.5231, 0.0191, 0.9031], ["O", 0.0888, 0.0387, 0.7977], ["Al", 0.2467, 0.9773, 0.8072], ["O", 0.4989, 0.6226, 0.6167], ["O", 0.1028, 0.9209, 0.6085], ["O", 0.5242, 0.1944, 0.645], ["Al", 0.794, 0.4896, 0.8147], ["Si", 0.8696, 0.7577, 0.7998], ["Al", 0.8941, 0.5611, 0.7317], ["O", 0.8881, 0.2577, 0.6841], ["O", 0.4549, 0.2932, 0.8479], ["N", 0.8184, 0.7131, 0.7489], ["O", 0.7578, 0.8624, 0.5978], ["O", 0.1445, 0.6125, 0.8396], ["O", 0.957, 0.4221, 0.824], ["O", 0.8832, 0.6315, 0.8304], ["O", 0.2458, 0.4645, 0.96], ["Al", 0.2811, 0.6421, 0.5076], ["Al", 0.8193, 0.8759, 0.7229], ["Al", 0.0204, 0.075, 0.7476], ["N", 0.9527, 0.5199, 0.483], ["N", 0.6569, 0.5623, 0.696], ["Si", 0.6573, 0.6933, 0.7259], ["O", 0.0298, 0.0323, 0.4741], ["Al", 0.9323, 0.2701, 0.6269], ["O", 0.498, 0.3051, 0.9602], ["Si", 0.0282, 0.1164, 0.8398], ["Al", 0.7689, 0.0286, 0.8046], ["N", 0.0512, 0.4877, 0.7415], ["Al", 0.3606, 0.391, 0.7459], ["O", 0.3127, 0.7861, 0.5998], ["O", 0.2557, 0.6901, 0.9108], ["O", 0.8076, 0.3029, 0.4606], ["Al", 0.468, 0.4783, 0.5828], ["N", 0.7661, 0.8598, 0.8195], ["N", 0.2966, 0.0759, 0.61], ["O", 0.5584, 0.5324, 0.4612], ["O", 0.1058, 0.2438, 0.8321], ["N", 0.1471, 0.6307, 0.46], ["Al", 0.6574, 0.1415, 0.6142], ["N", 0.7773, 0.9713, 0.941], ["Si", 0.5124, 0.1938, 0.6965], ["Al", 0.6215, 0.627, 0.9275], ["N", 0.8448, 0.0382, 0.7449], ["Al", 0.4637, 0.725, 0.5726], ["O", 0.6914, 0.2363, 0.9088], ["O", 0.6491, 0.2606, 0.7126], ["N", 0.2329, 0.8421, 0.8414], ["O", 0.2472, 0.9735, 0.5185], ["N", 0.5332, 0.7653, 0.9486], ["O", 0.7812, 0.2358, 0.6], ["N", 0.4749, 0.0031, 0.4812], ["Al", 0.0126, 0.5468, 0.8537], ["Si", 0.1639, 0.3953, 0.924], ["O", 0.0649, 0.5182, 0.9093], ["O", 0.0317, 0.1257, 0.6292], ["O", 0.3917, 0.3407, 0.5858], ["N", 0.138, 0.7337, 0.7029], ["Si", 0.5145, 0.8655, 0.9077], ["O", 0.0503, 0.2383, 0.7462], ["Al", 0.0136, 0.6625, 0.5047], ["Al", 0.5165, 0.5767, 0.7977], ["Al", 0.5063, 0.9172, 0.691], ["O", 0.3705, 0.8883, 0.9915], ["Al", 0.6481, 0.4264, 0.73], ["O", 0.3985, 0.2677, 0.7136], ["O", 0.524, 0.9216, 0.6359], ["O", 0.9028, 0.4177, 0.5979], ["Al", 0.1145, 0.8808, 0.8802], ["O", 0.2861, 0.4962, 0.7129], ["O", 0.3368, 0.8921, 0.6822], ["Si", 0.3684, 0.9058, 0.5012], ["O", 0.5477, 0.6923, 0.7603], ["O", 0.5529, 0.1137, 0.5719], ["Al", 0.999, 0.7277, 0.6696], ["N", 0.0869, 0.045, 0.8829], ["O", 0.5339, 0.4933, 0.9029], ["O", 0.1919, 0.0321, 0.9647], ["N", 0.4996, 0.7814, 0.8644], ["N", 0.2614, 0.3588, 0.8856], ["Al", 0.1217, 0.1254, 0.9298], ["O", 0.6243, 0.1196, 0.987], ["O", 0.7368, 0.7236, 0.9001], ["O", 0.3799, 0.3737, 0.4436], ["N", 0.5215, 0.4205, 0.7707], ["O", 0.6184, 0.4286, 0.6107], ["O", 0.1027, 0.1376, 0.5529], ["Al", 0.6042, 0.5933, 0.5087], ["O", 0.3982, 0.5687, 0.8378], ["Al", 0.8538, 0.8233, 0.9244], ["N", 0.6277, 0.1346, 0.8209], ["O", 0.711, 0.3617, 0.8346], ["O", 0.0546, 0.6666, 0.6199], ["O", 0.7059, 0.7165, 0.4747], ["O", 0.2632, 0.9113, 0.7581], ["Al", 0.5754, 0.3013, 0.809], ["N", 0.7087, 0.4681, 0.5302], ["Al", 0.4174, 0.1911, 0.5983], ["N", 0.9007, 0.8678, 0.6713], ["Al", 0.7478, 0.3953, 0.5787], ["Al", 0.793, 0.8407, 0.5], ["N", 0.8759, 0.1261, 0.8366], ["O", 0.2228, 0.2094, 0.4736], ["O", 0.632, 0.7092, 0.5518], ["Al", 0.6627, 0.7498, 0.8481], ["N", 0.8854, 0.8458, 0.4521], ["N", 0.1065, 0.6523, 0.9807], ["Al", 0.1513, 0.0938, 0.5017], ["Al", 0.1529, 0.7329, 0.8046], ["Al", 0.7512, 0.2173, 0.8563], ["O", 0.2442, 0.6568, 0.7691], ["Si", 0.1482, 0.0734, 0.5944], ["Al", 0.3637, 0.9252, 0.6237], ["N", 0.4208, 0.5897, 0.5383], ["O", 0.9238, 0.5847, 0.678], ["Si", 0.1828, 0.5918, 0.7291], ["N", 0.3306, 0.7752, 0.4758], ["Al", 0.8153, 0.4327, 0.4898], ["Al", 0.9831, 0.518, 0.6304], ["O", 0.8767, 0.7386, 0.5385], ["O", 0.0556, 0.3807, 0.6517], ["Al", 0.3378, 0.7118, 0.8619]]}, "structure_after_r2scan": {"lattice_angstrom": [[10.88, 0.0, 0.0], [0.0, 10.88, 0.0], [0.0, 0.0, 31.888]], "sites_fractional": [["Si", 0.9824, 0.9623, 0.4314], ["Si", 0.2766, 0.2682, 0.4286], ["Si", 0.0365, 0.5295, 0.4297], ["Si", 0.2497, 0.7376, 0.4262], ["Si", 0.5285, 0.035, 0.4309], ["Si", 0.7426, 0.2286, 0.4227], ["Si", 0.4792, 0.4766, 0.4243], ["Si", 0.7819, 0.7534, 0.4249], ["Si", 0.1285, 0.3722, 0.3881], ["Si", 0.3822, 0.1263, 0.3853], ["Si", 0.1316, 0.8758, 0.3861], ["Si", 0.3761, 0.6204, 0.3821], ["Si", 0.6291, 0.3729, 0.3835], ["Si", 0.8771, 0.1054, 0.3849], ["Si", 0.6326, 0.878, 0.3888], ["Si", 0.8902, 0.6183, 0.382], ["Si", 1.0, 0.2465, 0.3441], ["Si", 0.253, 0.0029, 0.3425], ["Si", 0.0048, 0.7553, 0.3408], ["Si", 0.2462, 0.4976, 0.3411], ["Si", 0.5016, 0.2509, 0.3406], ["Si", 0.7476, 0.9963, 0.3405], ["Si", 0.5044, 0.7523, 0.3431], ["Si", 0.7521, 0.5, 0.3412], ["Si", 0.125, 0.125, 0.2985], ["Si", 0.375, 0.375, 0.2985], ["Si", 0.125, 0.625, 0.2985], ["Si", 0.375, 0.875, 0.2985], ["Si", 0.625, 0.125, 0.2985], ["Si", 0.875, 0.375, 0.2985], ["Si", 0.625, 0.625, 0.2985], ["Si", 0.875, 0.875, 0.2985], ["Si", 0.0, 0.0, 0.2559], ["Si", 0.25, 0.25, 0.2559], ["Si", 0.0, 0.5, 0.2559], ["Si", 0.25, 0.75, 0.2559], ["Si", 0.5, 0.0, 0.2559], ["Si", 0.75, 0.25, 0.2559], ["Si", 0.5, 0.5, 0.2559], ["Si", 0.75, 0.75, 0.2559], ["Si", 0.125, 0.375, 0.2132], ["Si", 0.375, 0.125, 0.2132], ["Si", 0.125, 0.875, 0.2132], ["Si", 0.375, 0.625, 0.2132], ["Si", 0.625, 0.375, 0.2132], ["Si", 0.875, 0.125, 0.2132], ["Si", 0.625, 0.875, 0.2132], ["Si", 0.875, 0.625, 0.2132], ["Si", 0.0, 0.25, 0.1706], ["Si", 0.25, 0.0, 0.1706], ["Si", 0.0, 0.75, 0.1706], ["Si", 0.25, 0.5, 0.1706], ["Si", 0.5, 0.25, 0.1706], ["Si", 0.75, 0.0, 0.1706], ["Si", 0.5, 0.75, 0.1706], ["Si", 0.75, 0.5, 0.1706], ["Si", 0.125, 0.125, 0.1279], ["Si", 0.375, 0.375, 0.1279], ["Si", 0.125, 0.625, 0.1279], ["Si", 0.375, 0.875, 0.1279], ["Si", 0.625, 0.125, 0.1279], ["Si", 0.875, 0.375, 0.1279], ["Si", 0.625, 0.625, 0.1279], ["Si", 0.875, 0.875, 0.1279], ["Si", 0.9984, 0.0054, 0.085], ["Si", 0.2463, 0.2566, 0.0844], ["Si", 0.9939, 0.5025, 0.0875], ["Si", 0.2522, 0.7479, 0.0853], ["Si", 0.4999, 0.004, 0.0836], ["Si", 0.7577, 0.2414, 0.0834], ["Si", 0.4976, 0.5014, 0.0828], ["Si", 0.7431, 0.7521, 0.0851], ["Si", 0.119, 0.3892, 0.0433], ["Si", 0.3684, 0.1315, 0.0414], ["Si", 0.1218, 0.8755, 0.0464], ["Si", 0.3723, 0.6311, 0.0367], ["Si", 0.6282, 0.3684, 0.0446], ["Si", 0.8881, 0.1205, 0.0336], ["Si", 0.6289, 0.8798, 0.0391], ["Si", 0.8623, 0.6175, 0.0452], ["Si", 0.991, 0.2906, 0.9946], ["Si", 0.2553, 0.9857, 0.0031], ["Si", 0.9933, 0.7442, 0.0091], ["Si", 0.2013, 0.5454, 0.9998], ["Si", 0.5195, 0.2319, 0.0012], ["Si", 0.7863, 0.9598, 0.9925], ["Si", 0.4718, 0.7905, 0.9972], ["Si", 0.7629, 0.4743, 0.9997], ["O", 0.2316, 0.3568, 0.7851], ["Al", 0.6407, 0.089, 0.9317], ["Al", 0.7533, 0.1572, 0.7005], ["O", 0.1082, 0.7217, 0.5303], ["Si", 0.0972, 0.6667, 0.9246], ["O", 0.073, 0.9926, 0.7007], ["O", 0.634, 0.1393, 0.4411], ["Al", 0.0579, 0.365, 0.7863], ["O", 0.4423, 0.8785, 0.5429], ["Al", 0.6712, 0.9059, 0.6449], ["O", 0.8852, 0.8267, 0.9809], ["O", 0.8736, 0.3794, 0.985], ["O", 0.738, 0.6451, 0.6117], ["Al", 0.6008, 0.3799, 0.931], ["Al", 0.3874, 0.4444, 0.8723], ["N", 0.6253, 0.8423, 0.699], ["Al", 0.1259, 0.7737, 0.5826], ["O", 0.9876, 0.803, 0.787], ["O", 0.7046, 0.9703, 0.5148], ["Al", 0.0012, 0.3505, 0.7022], ["O", 0.7668, 0.4646, 0.7543], ["O", 0.3141, 0.1045, 0.8266], ["Al", 0.9837, 0.9846, 0.6497], ["Al", 0.5563, 0.0022, 0.5282], ["N", 0.0672, 0.2788, 0.9449], ["Al", 0.469, 0.1075, 0.8506], ["N", 0.9958, 0.7728, 0.9041], ["Si", 0.1816, 0.876, 0.7103], ["Al", 0.6058, 0.5754, 0.6347], ["O", 0.4903, 0.0667, 0.7142], ["Al", 0.2524, 0.2686, 0.8338], ["O", 0.7038, 0.0703, 0.6548], ["O", 0.6389, 0.6003, 0.822], ["Si", 0.7242, 0.7408, 0.5733], ["N", 0.6878, 0.509, 0.9547], ["N", 0.509, 0.022, 0.9001], ["O", 0.0652, 0.0423, 0.795], ["Al", 0.2229, 0.9819, 0.8044], ["O", 0.4669, 0.632, 0.6138], ["O", 0.0731, 0.9297, 0.6041], ["O", 0.4992, 0.2032, 0.6427], ["Al", 0.7728, 0.4938, 0.811], ["Si", 0.8471, 0.7624, 0.7949], ["Al", 0.8711, 0.5683, 0.7274], ["O", 0.864, 0.2645, 0.6814], ["O", 0.4343, 0.2968, 0.8443], ["N", 0.7925, 0.7188, 0.7439], ["O", 0.6937, 0.8735, 0.5935], ["O", 0.1204, 0.6109, 0.8338], ["O", 0.9336, 0.4264, 0.8217], ["O", 0.8618, 0.6359, 0.8252], ["O", 0.2332, 0.4725, 0.9556], ["Al", 0.25, 0.6538, 0.5036], ["Al", 0.792, 0.8814, 0.7168], ["Al", 0.9939, 0.0798, 0.7456], ["N", 0.9488, 0.5343, 0.4752], ["N", 0.6264, 0.5679, 0.6923], ["Si", 0.63, 0.6983, 0.7228], ["O", 0.0239, 0.0417, 0.471], ["Al", 0.9083, 0.2788, 0.6248], ["O", 0.4835, 0.3074, 0.9586], ["Si", 0.0072, 0.1184, 0.838], ["Al", 0.7463, 0.0317, 0.8012], ["N", 0.0272, 0.4936, 0.7383], ["Al", 0.3353, 0.3991, 0.7432], ["O", 0.2817, 0.7983, 0.5959], ["O", 0.2342, 0.7, 0.9065], ["O", 0.8206, 0.2951, 0.4595], ["Al", 0.424, 0.4867, 0.5803], ["N", 0.7439, 0.8631, 0.815], ["N", 0.271, 0.0807, 0.6085], ["O", 0.5302, 0.5488, 0.4643], ["O", 0.0844, 0.2466, 0.8295], ["N", 0.1429, 0.6382, 0.4514], ["Al", 0.6329, 0.1552, 0.6119], ["N", 0.7631, 0.9727, 0.9387], ["Si", 0.4864, 0.2016, 0.6941], ["Al", 0.6078, 0.6277, 0.9257], ["N", 0.8191, 0.0425, 0.7409], ["Al", 0.4261, 0.7249, 0.5681], ["O", 0.6737, 0.2393, 0.9053], ["O", 0.6242, 0.2667, 0.7098], ["N", 0.2129, 0.8446, 0.8376], ["O", 0.2381, 0.9816, 0.5153], ["N", 0.5201, 0.7654, 0.946], ["O", 0.7575, 0.2466, 0.5978], ["N", 0.466, 0.0068, 0.4785], ["Al", 0.9898, 0.5522, 0.8518], ["Si", 0.1488, 0.398, 0.9217], ["O", 0.0483, 0.5213, 0.9063], ["O", 0.0043, 0.1333, 0.6255], ["O", 0.3622, 0.3424, 0.5843], ["N", 0.1077, 0.7385, 0.699], ["Si", 0.5006, 0.8683, 0.9061], ["O", 0.0246, 0.2436, 0.7439], ["Al", 0.0029, 0.6921, 0.4874], ["Al", 0.4952, 0.5805, 0.7958], ["Al", 0.4703, 0.9226, 0.6926], ["O", 0.3639, 0.8926, 0.9872], ["Al", 0.623, 0.4334, 0.7268], ["O", 0.3734, 0.2789, 0.7098], ["O", 0.4944, 0.9308, 0.6375], ["O", 0.8812, 0.4261, 0.5966], ["Al", 0.1021, 0.881, 0.8798], ["O", 0.2609, 0.5035, 0.7098], ["O", 0.3057, 0.8954, 0.68], ["Si", 0.3573, 0.9112, 0.4978], ["O", 0.5219, 0.6952, 0.7578], ["O", 0.5312, 0.117, 0.5702], ["Al", 0.9702, 0.7343, 0.6638], ["N", 0.0696, 0.0462, 0.8803], ["O", 0.5183, 0.4947, 0.9004], ["O", 0.1844, 0.029, 0.9602], ["N", 0.4825, 0.788, 0.8617], ["N", 0.2428, 0.3624, 0.8823], ["Al", 0.1058, 0.1251, 0.9283], ["O", 0.6128, 0.1237, 0.9842], ["O", 0.7202, 0.7268, 0.897], ["O", 0.3791, 0.3738, 0.4405], ["N", 0.4981, 0.4255, 0.7678], ["O", 0.5904, 0.4408, 0.6029], ["O", 0.0862, 0.1449, 0.5496], ["Al", 0.6309, 0.5972, 0.5016], ["O", 0.378, 0.5734, 0.8357], ["Al", 0.8385, 0.8248, 0.923], ["N", 0.6069, 0.1383, 0.817], ["O", 0.6911, 0.3642, 0.8298], ["O", 0.0338, 0.6716, 0.6148], ["O", 0.7106, 0.7176, 0.4707], ["O", 0.237, 0.919, 0.7546], ["Al", 0.5538, 0.3044, 0.8058], ["N", 0.7175, 0.4689, 0.5239], ["Al", 0.3917, 0.1941, 0.5961], ["N", 0.8691, 0.8721, 0.665], ["Al", 0.7278, 0.4057, 0.5751], ["Al", 0.7868, 0.8483, 0.4992], ["N", 0.8552, 0.1286, 0.8327], ["O", 0.2186, 0.215, 0.4712], ["O", 0.6018, 0.6989, 0.5455], ["Al", 0.6454, 0.7532, 0.8456], ["N", 0.9045, 0.8307, 0.4553], ["N", 0.0939, 0.6547, 0.9783], ["Al", 0.1439, 0.1024, 0.4995], ["Al", 0.1295, 0.7363, 0.8017], ["Al", 0.7311, 0.2211, 0.8529], ["O", 0.2216, 0.6677, 0.7644], ["Si", 0.124, 0.0805, 0.592], ["Al", 0.3356, 0.9298, 0.6222], ["N", 0.3541, 0.5925, 0.542], ["O", 0.9016, 0.5883, 0.6733], ["Si", 0.1567, 0.5992, 0.7257], ["N", 0.3204, 0.7814, 0.4723], ["Al", 0.8322, 0.4272, 0.4876], ["Al", 0.971, 0.5218, 0.6272], ["O", 0.8414, 0.7566, 0.5415], ["O", 0.0365, 0.3836, 0.6496], ["Al", 0.3221, 0.7192, 0.8591]]}, "definitions": "The barrier for holes is the channel's valence edge less the insulator's, and that for electrons is the insulator's conduction edge less the channel's. By our own rule, the glass's valence edge passes over one filled level for every 20 anions, which in oxides usually puts it 0.2 to 0.7 eV under the highest, and with nitrogen can put it further. Its conduction edge passes over up to as many empty levels that are spread over fewer than ten atoms.", "run_times": ["r²SCAN and HSE06 on the channel's crystal in our DFT code (8 atoms): 26 s on 16 vCPUs (Intel Xeon).", "melt, quench and vibrations of the glass with PET-MAD, 6 runs (127 atoms): 1,505 to 2,962 s each on 4 vCPUs (AMD EPYC, Intel Xeon).", "r²SCAN relaxation of the glass in our DFT code, 6 runs (127 atoms): 155 to 329 s each on 16 vCPUs (Intel Xeon).", "levels of the glass in our DFT code, once with HSE06 and twice with dielectric-dependent PBE0, 6 runs (127 atoms): 204 to 456 s each on 16 vCPUs (Intel Xeon).", "melt and quench of the insulator on the channel with PET-MAD, 10 runs (245 atoms): 683 to 1,136 s each on 16 vCPUs (AMD EPYC, Intel Xeon).", "r²SCAN relaxation of the stack in our DFT code, 10 runs (245 atoms): 133 to 313 s each on 16 vCPUs (Intel Xeon)."]}